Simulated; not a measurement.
{"material": "amorphous Ga₀.₆Ba₀.₄O₁.₃ on 4H-SiC", "family": "amorphous insulators on GaN and silicon carbide", "design": {"channel": "4H-SiC", "host": "Ga", "guest": "Ba", "share": 0.4, "nitrogen": 0}, "what": "one cell of amorphous Ga₀.₆Ba₀.₄O₁.₃", "formula": "Ba19Ga28O61", "method": "Quenched from the melt with the learned potential PET-MAD, which also gave the vibrations, and relaxed with its cell in r²SCAN (our DFT code). The gap with vibrations is from one snapshot, so its difference from the gap at rest is noisy. A gap is at Γ. It passes over one filled level for every 20 anions, and up to as many empty ones that are spread over fewer than ten atoms. The optical permittivity is from r²SCAN in VASP.", "check_against_measurements": {"summary": "Barriers for holes were compared with 18 photoemission values from three groups, mostly of simple oxides on GaN. A change of insulator within one group's values was 0.63 eV off, against 1.03 eV for predicting no change, but among the metal oxides alone it was hardly better than predicting no change. Barriers for electrons failed the same check (1.6 eV off, no better than no change), and oxynitrides, the interface's own dipole and the other properties are unchecked.", "properties": {"barrier for holes": {"bar": "missed, with an error in a change of 0.63 eV, where 0.5 was allowed and predicting no change gives 1.03", "least_change_taken_as_resolved": "0.65 eV"}}, "failed": {"barrier for electrons": "an error in a change of 1.63 eV, against a bar of 0.50 and 1.60 for predicting no change"}}, "known_limit": "Against 12 measured cases on GaN and SiC, ten of this method's conduction edges were within about 0.8 eV, as often high as low. MgO's was about 3 eV too low, and that of an oxide of Al and Ti 1.5 eV too high. So a change in the barrier for electrons between insulators was no better than predicting none.", "caveats": ["By our own rule, a cell is partly crystallised if its cations' strongest Bragg peak is over half a perfect crystal's. Glassy ones have 0.15 to 0.4 of it, and some lie between.", "The hybrid's gaps of these glasses can miss those of real films by about 2 eV either way. Silica's is 9.9 eV against a measured 8.9 (Afanas'ev and Stesmans, 2000), and MgO's barriers on GaN are 2.3 eV for holes and 0.1 for electrons, against a measured 1.2 and 2.8 (Supardan and colleagues, 2019)."], "quench_ps": 13.8, "partly_crystallised": false, "density_g_cm3": 5.086, "optical_permittivity_zz": 3.271, "gap_ev": {"r2scan": 2.636, "hse06": 3.669, "dielectric_dependent_pbe0": 4.909, "dielectric_dependent_pbe0_with_vibrations": 4.674}, "cations": {"Ba": {"anions_around": 6.158, "median_bond_angstrom": 2.725}, "Ga": {"anions_around": 4.143, "median_bond_angstrom": 1.86}}, "largest_force_left_ev_angstrom": 0.053, "structure_from_learned_potential": {"lattice_angstrom": [[12.214, 0.0, 0.0], [0.0, 12.214, 0.0], [0.0, 0.0, 12.214]], "sites_fractional": [["Ga", 0.4942, 0.7645, 0.5027], ["Ba", 0.0219, 0.8338, 0.2806], ["Ga", 0.4187, 0.9435, 0.3859], ["O", 0.0479, 0.2057, 0.2094], ["Ba", 0.7514, 0.8954, 0.3647], ["O", 0.8061, 0.7328, 0.7162], ["Ba", 0.0101, 0.587, 0.0094], ["Ga", 0.3947, 0.8301, 0.9535], ["O", 0.5426, 0.9875, 0.9143], ["O", 0.0065, 0.2475, 0.4522], ["O", 0.0362, 0.9767, 0.9947], ["Ga", 0.6807, 0.9377, 0.8832], ["O", 0.445, 0.3765, 0.0], ["O", 0.8846, 0.474, 0.3679], ["O", 0.3822, 0.012, 0.2591], ["O", 0.9311, 0.482, 0.8113], ["Ga", 0.9547, 0.4661, 0.6645], ["Ga", 0.7923, 0.4463, 0.889], ["Ba", 0.5577, 0.0702, 0.6026], ["Ga", 0.126, 0.3098, 0.542], ["Ba", 0.32, 0.7819, 0.1804], ["Ba", 0.8474, 0.211, 0.1087], ["O", 0.1511, 0.457, 0.2221], ["O", 0.6978, 0.0617, 0.2529], ["Ga", 0.5857, 0.3163, 0.0242], ["O", 0.6358, 0.7825, 0.8676], ["O", 0.1017, 0.6113, 0.4133], ["Ba", 0.5671, 0.6329, 0.0131], ["Ga", 0.326, 0.2293, 0.6876], ["O", 0.4067, 0.1124, 0.7479], ["O", 0.7816, 0.2802, 0.3378], ["O", 0.1102, 0.7911, 0.832], ["O", 0.2114, 0.2848, 0.0588], ["O", 0.3568, 0.7273, 0.5724], ["O", 0.5904, 0.2249, 0.9011], ["Ga", 0.7862, 0.1689, 0.837], ["O", 0.4968, 0.6027, 0.7873], ["Ga", 0.4834, 0.1183, 0.8795], ["O", 0.301, 0.3077, 0.8156], ["Ga", 0.0925, 0.3397, 0.1494], ["Ga", 0.6609, 0.1936, 0.3037], ["O", 0.3992, 0.7925, 0.3701], ["O", 0.6374, 0.3913, 0.5608], ["O", 0.8257, 0.862, 0.9135], ["O", 0.1067, 0.7673, 0.0981], ["Ga", 0.3306, 0.2816, 0.9635], ["Ga", 0.7293, 0.8516, 0.6582], ["O", 0.6827, 0.4313, 0.0096], ["O", 0.551, 0.9083, 0.4563], ["O", 0.3386, 0.0049, 0.5013], ["O", 0.4044, 0.8281, 0.8015], ["Ba", 0.0722, 0.3287, 0.8677], ["Ga", 0.7359, 0.3345, 0.659], ["O", 0.8808, 0.7168, 0.3744], ["O", 0.2055, 0.1968, 0.605], ["O", 0.5065, 0.5779, 0.2046], ["O", 0.6233, 0.2667, 0.1652], ["O", 0.4801, 0.4133, 0.3693], ["O", 0.1792, 0.8302, 0.4126], ["O", 0.3813, 0.1424, 0.9904], ["Ga", 0.279, 0.7222, 0.4437], ["Ba", 0.2672, 0.6271, 0.7988], ["Ga", 0.1231, 0.8468, 0.9717], ["O", 0.175, 0.5038, 0.9324], ["Ba", 0.7117, 0.5903, 0.5781], ["Ga", 0.0274, 0.134, 0.3409], ["Ba", 0.2486, 0.9606, 0.7469], ["O", 0.8345, 0.2939, 0.9031], ["O", 0.0864, 0.3977, 0.654], ["O", 0.866, 0.3591, 0.5854], ["O", 0.9765, 0.3803, 0.0679], ["O", 0.3511, 0.6837, 0.9841], ["O", 0.2102, 0.3723, 0.4364], ["Ba", 0.0011, 0.7781, 0.6379], ["Ga", 0.7814, 0.724, 0.8624], ["Ba", 0.3081, 0.5086, 0.0926], ["Ga", 0.9518, 0.5962, 0.4243], ["O", 0.7947, 0.6027, 0.9441], ["O", 0.9231, 0.0912, 0.8047], ["O", 0.3091, 0.5943, 0.3556], ["Ga", 0.4638, 0.5626, 0.3467], ["O", 0.5594, 0.1977, 0.4157], ["O", 0.7275, 0.1924, 0.6974], ["O", 0.4862, 0.8361, 0.073], ["O", 0.7134, 0.4451, 0.758], ["O", 0.8224, 0.9006, 0.5556], ["Ba", 0.331, 0.2037, 0.3871], ["Ba", 0.2107, 0.0734, 0.1144], ["Ba", 0.6969, 0.4657, 0.2379], ["Ga", 0.8825, 0.34, 0.4317], ["O", 0.693, 0.9714, 0.737], ["O", 0.9323, 0.023, 0.3559], ["O", 0.1019, 0.9618, 0.5925], ["O", 0.5926, 0.7764, 0.6305], ["O", 0.1631, 0.07, 0.3594], ["O", 0.9325, 0.5853, 0.5774], ["Ba", 0.5403, 0.0309, 0.1213], ["Ba", 0.5066, 0.4059, 0.7744], ["O", 0.769, 0.0608, 0.951], ["O", 0.5547, 0.638, 0.4424], ["Ba", 0.9233, 0.0818, 0.5927], ["Ga", 0.5278, 0.3327, 0.4832], ["Ga", 0.1848, 0.4983, 0.3622], ["Ga", 0.1905, 0.9725, 0.4737], ["Ga", 0.5235, 0.7454, 0.7641], ["Ga", 0.9112, 0.9889, 0.915], ["O", 0.4318, 0.2833, 0.5924], ["O", 0.2651, 0.9119, 0.9806]]}, "structure_after_r2scan": {"lattice_angstrom": [[12.097, -0.099, -0.173], [-0.099, 12.44, 0.078], [-0.173, 0.078, 12.017]], "sites_fractional": [["Ga", 0.4826, 0.7624, 0.5068], ["Ba", 0.0134, 0.8508, 0.2579], ["Ga", 0.4101, 0.9408, 0.3888], ["O", 0.0455, 0.2095, 0.2064], ["Ba", 0.7411, 0.8874, 0.3587], ["O", 0.8096, 0.7384, 0.7234], ["Ba", 0.0146, 0.5857, 0.0139], ["Ga", 0.403, 0.8311, 0.9537], ["O", 0.5463, 0.9934, 0.9126], ["O", 0.0039, 0.247, 0.4519], ["O", 0.0435, 0.9681, 0.0046], ["Ga", 0.6839, 0.9404, 0.8864], ["O", 0.45, 0.3825, 0.0014], ["O", 0.8975, 0.4726, 0.3617], ["O", 0.3728, 0.0063, 0.2579], ["O", 0.9327, 0.4871, 0.8097], ["Ga", 0.9547, 0.4721, 0.6605], ["Ga", 0.7995, 0.4428, 0.89], ["Ba", 0.5567, 0.0683, 0.6033], ["Ga", 0.1236, 0.3127, 0.5425], ["Ba", 0.3255, 0.775, 0.1795], ["Ba", 0.8411, 0.2282, 0.1022], ["O", 0.1471, 0.4618, 0.2193], ["O", 0.6857, 0.0603, 0.2683], ["Ga", 0.5879, 0.3168, 0.0234], ["O", 0.6389, 0.7866, 0.8727], ["O", 0.1132, 0.6058, 0.4296], ["Ba", 0.5723, 0.6314, 0.0145], ["Ga", 0.3227, 0.2271, 0.6891], ["O", 0.404, 0.1118, 0.7469], ["O", 0.7764, 0.2838, 0.3412], ["O", 0.1144, 0.7948, 0.8285], ["O", 0.2182, 0.2884, 0.0647], ["O", 0.3436, 0.7181, 0.5757], ["O", 0.5851, 0.2328, 0.8969], ["Ga", 0.8036, 0.1628, 0.8289], ["O", 0.5045, 0.6043, 0.7867], ["Ga", 0.4835, 0.1216, 0.8806], ["O", 0.3029, 0.3054, 0.8173], ["Ga", 0.0953, 0.3406, 0.1479], ["Ga", 0.6563, 0.1939, 0.3076], ["O", 0.384, 0.7926, 0.3785], ["O", 0.6332, 0.3901, 0.5649], ["O", 0.8282, 0.8633, 0.93], ["O", 0.116, 0.7619, 0.0967], ["Ga", 0.3359, 0.2833, 0.9684], ["Ga", 0.7298, 0.8511, 0.6586], ["O", 0.7018, 0.4187, 0.0172], ["O", 0.5441, 0.9067, 0.4599], ["O", 0.3303, 0.002, 0.5029], ["O", 0.4079, 0.8291, 0.7994], ["Ba", 0.0781, 0.3354, 0.8636], ["Ga", 0.7367, 0.3315, 0.6616], ["O", 0.8927, 0.7154, 0.3533], ["O", 0.1956, 0.1985, 0.6097], ["O", 0.5091, 0.5837, 0.2079], ["O", 0.6183, 0.2636, 0.1666], ["O", 0.4814, 0.4168, 0.3671], ["O", 0.1639, 0.8262, 0.4094], ["O", 0.3842, 0.1457, 0.994], ["Ga", 0.2588, 0.713, 0.4441], ["Ba", 0.2676, 0.6333, 0.7931], ["Ga", 0.1319, 0.8446, 0.9708], ["O", 0.1788, 0.5068, 0.9296], ["Ba", 0.702, 0.5897, 0.5977], ["Ga", 0.0212, 0.1361, 0.3378], ["Ba", 0.2501, 0.958, 0.7409], ["O", 0.846, 0.291, 0.8897], ["O", 0.0885, 0.4087, 0.6475], ["O", 0.8651, 0.3637, 0.586], ["O", 0.981, 0.3812, 0.0585], ["O", 0.3601, 0.685, 0.9805], ["O", 0.2108, 0.3687, 0.4343], ["Ba", 0.0008, 0.7781, 0.6302], ["Ga", 0.7855, 0.729, 0.8718], ["Ba", 0.3122, 0.5101, 0.0936], ["Ga", 0.9565, 0.5992, 0.4187], ["O", 0.7959, 0.6033, 0.9465], ["O", 0.9357, 0.0832, 0.8044], ["O", 0.3089, 0.593, 0.3512], ["Ga", 0.4627, 0.5637, 0.35], ["O", 0.5517, 0.2, 0.417], ["O", 0.7351, 0.1883, 0.6905], ["O", 0.4988, 0.8345, 0.0751], ["O", 0.7104, 0.4375, 0.7623], ["O", 0.8199, 0.8924, 0.5496], ["Ba", 0.3218, 0.1987, 0.3879], ["Ba", 0.2114, 0.0733, 0.1145], ["Ba", 0.692, 0.4627, 0.2456], ["Ga", 0.8839, 0.343, 0.4321], ["O", 0.7024, 0.9703, 0.7371], ["O", 0.9231, 0.0279, 0.3534], ["O", 0.0963, 0.9606, 0.5888], ["O", 0.5906, 0.7776, 0.6323], ["O", 0.1549, 0.0653, 0.3529], ["O", 0.9237, 0.5892, 0.5715], ["Ba", 0.5349, 0.0288, 0.126], ["Ba", 0.5001, 0.4094, 0.7687], ["O", 0.7783, 0.0632, 0.95], ["O", 0.5487, 0.6402, 0.4512], ["Ba", 0.92, 0.0754, 0.5851], ["Ga", 0.523, 0.3316, 0.4828], ["Ga", 0.1871, 0.4957, 0.3629], ["Ga", 0.1815, 0.9656, 0.4674], ["Ga", 0.5256, 0.7466, 0.7674], ["Ga", 0.9174, 0.9867, 0.9209], ["O", 0.4232, 0.2823, 0.5888], ["O", 0.2746, 0.9114, 0.9827]]}, "run_times": ["r²SCAN and HSE06 on the channel's crystal in our DFT code (8 atoms): 8 s on 16 vCPUs (Intel Xeon).", "melt, quench and vibrations of the glass with PET-MAD, 6 runs (108 atoms): 1,372 to 1,955 s each on 4 vCPUs (AMD EPYC).", "r²SCAN relaxation of the glass in our DFT code, 6 runs (108 atoms): 368 to 705 s each on 16 vCPUs (Intel Xeon).", "levels of the glass in our DFT code, once with HSE06 and twice with dielectric-dependent PBE0, 6 runs (108 atoms): 578 to 1,204 s each on 16 vCPUs (Intel Xeon).", "melt and quench of the insulator on the channel with PET-MAD, 10 runs (279 atoms): 1,288 to 1,830 s each on 16 vCPUs (AMD EPYC).", "r²SCAN relaxation of the stack in our DFT code, 10 runs (375 atoms): 251 to 563 s each on 16 vCPUs (Intel Xeon)."]}